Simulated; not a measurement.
{"formula": "In3GaN4", "space_group": "Cm", "property": "a calculation that gave no result", "of": {"calculation": "a search for hops in a learned potential", "settings": {"ion": "N", "by": "interstitial"}}, "method": {"name": "a search for hops in a learned potential, for the crystal as relaxed in r²SCAN", "program": "UPET 0.3.1, and the DFT code"}, "caution": "The crystal's structure or ground state is in some doubt; see the notes after the results.", "structure": {"cell": {"a": 12.681, "b": 3.449, "c": 5.992, "beta": 117.93}, "sites": [["In", "2a", 0, 0, 0], ["In", "2a", 0.2441, 0, 0.9068], ["In", "2a", 0.4888, 0, 0.4893], ["Ga", "2a", 0.7457, 0, 0.4176], ["N", "2a", 0.1947, 0, 0.2137], ["N", "2a", 0.4337, 0, 0.0975], ["N", "2a", 0.6827, 0, 0.6624], ["N", "2a", 0.9213, 0, 0.5933]], "relaxed_in": "r²SCAN", "starting_structure": "an ordered model of a disordered alloy, made by putting other elements into a structure from the Materials Project or the Crystallography Open Database and relaxing it with the learned potential PET-OMat"}, "ground_state": {"method": "r²SCAN", "program": "dft", "energy_above_hull_meV_per_atom": 47, "magnetic_order": "none"}, "notes_on_the_results": {"notes": ["No barrier is given for interstitial N, since the search in the learned potential failed to reach the saddle of a hop that may decide the barrier, and a second search, in PET-OMat, gave no sound path either. So DFT had no sound path to calculate. The search ran in the learned potential PET-MAD, in a supercell of 64 atoms that repeats every 9.1 Å, with the crystal's lattice held. The interstitial and its saddles were then relaxed again in a cell of 320 atoms (17.8 Å), whose energies are given. The potential has no notion of charge. The interstitial can rest in several forms. Form A is at (0.72, 0.34, 0.19), with 1 Ga at 2.00 Å and 1 N at 1.26 Å. Form B, which is 0.10 eV higher, is at (0.66, 0.50, 0.08), with 2 In at 2.20 Å and 1 N at 1.24 Å. Form C, which is 0.57 eV higher, is at (0.69, 0.00, 0.78), with 2 In at 2.18 Å and 1 N at 1.24 Å. Form D, which is 0.80 eV higher, is at (0.97, 0.11, 0.68), with 2 In at 2.17 Å and 1 N at 1.26 Å. Energies are counted from the interstitial's lowest form. The interstitial's lowest hops are one from form A to form A, of 0.66 Å, with its saddle at 0.07 eV; one from form A to form B, of 0.71 Å, at 0.28 eV; one from form C to form D, of 3.66 Å along ⟨210⟩, at 2.35 eV; one from form A to form A, of 2.91 Å, at 2.61 eV; one from form A to form A, of 4.03 Å, at 2.65 eV. Of 40 candidate hops, 15 were followed to a saddle. As the potential relaxes them, without DFT, the hops that it followed to a saddle cross the crystal along b at 2.61 eV, which is at best an upper limit. That figure doesn't count as a value. Halfway along, and roughly relaxed by the potential in the smaller cell, one hop whose saddle wasn't reached lies at 1.29 eV. The search broke down there, so that is no result. Its band had its highest image at 16.49 eV when given up, which is no result either. The search was then repeated with PET-OMat as the potential. As the potential relaxes them, without DFT, the hops that it followed to a saddle cross the crystal along b at 1.29 eV, which fails a check and may be far off. That figure doesn't count as a value. Halfway along, and roughly relaxed by the potential in the smaller cell, one hop whose saddle wasn't reached lies at 1.03 eV. The search broke down there, so that is no result. Its band had its highest image at 24.23 eV when given up, which is no result either. Every barrier, place, length and energy here, but the perfect crystal's, comes from structures that the learned potential relaxed and DFT didn't. Fixed settings of the search for hops, unless a run says otherwise: BFGS relaxes the defect's forms to 0.015 eV/Å or for 150 steps, whichever comes first. A band starts with 5 to 9 images between its ends, and has springs of 1 eV/Å² and the improved tangent. FIRE moves it to 0.3 eV/Å or for 25 steps, and then, with its top image climbing and looser limits for the others, to 0.04 eV/Å or for 80 steps. A band that passes a resting place is split there. A top image that hasn't settled is then moved on its own, by BFGS. A hop is given up if its ends relax to other places, if over 0.12 eV/Å is left on its top image, or if an atom jumps over 2.2 Å between images. In a larger cell BFGS relaxes each form and saddle to 0.01 eV/Å or for 110 steps, with a saddle kept from moving along its band. Any band still running 120 minutes into the search is stopped, and so is any relaxation at 180 minutes. Within one search, any second potential only recalculates the energies, with no atom moved, and its figures aren't given here.", "The remaining notes are on the crystal's structure and ground state.", "Another structure of this formula, one from the Materials Project in space group P6_3mc, lies 26 meV per atom below the crystal.", "In r²SCAN, a gap as narrow as this crystal's is often half the real one, or less."]}, "run_times": {"this_calculation": ["The learned potential PET-MAD, relaxations and nudged elastic bands for an interstitial's hops (65 atoms, at least 15 paths, minima and saddles relaxed again with 321 atoms): 92 min on 16 vCPUs (Intel Xeon).", "The learned potential PET-OMat, relaxations and nudged elastic bands for an interstitial's hops (65 atoms, at least 19 paths, minima and saddles relaxed again with 321 atoms): 90 min on 16 vCPUs (Intel Xeon).", "Together these used 48 vCPU-hours."]}}